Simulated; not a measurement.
{"formula": "CdIn4P4S", "space_group": "R3m", "property": "Pockels effect", "method": {"name": "r²SCAN perturbation theory for χ⁽²⁾, the Raman tensors and the Born charges, and r²SCAN+rVV10 finite displacements for the vibrations at Γ, in a clamped cell at 0 K and at low optical frequency", "program": "The DFT code, with our own scripts for combining those by Veithen, Gonze and Ghosez's formula", "known_error": "In our tests on three crystals whose gaps in r²SCAN are under 1.5 eV, CdSe's r was 0.9 times the measured one, GaAs's 1.4 times, and CuCl's had the wrong sign."}, "notes": ["r is in Voigt's notation, with x along a and z along c. Symmetry gives the entries that aren't listed, and all change sign in the inverted crystal.", "Each largest value is over all polarisations of the light and directions of the field. The field's sense, which isn't given, is the one that makes r positive, and its parts' signs follow that.", "A field E changes the refractive index n by −n³rE/2."], "caution": "The crystal's structure or ground state is in some doubt; see the notes after the results.", "structure": {"cell": {"a": 4.156, "c": 50.997}, "sites": [["Cd", "3a", 0, 0, 0], ["In", "3a", 0, 0, 0.1988], ["In", "3a", 0, 0, 0.3988], ["In", "3a", 0, 0, 0.5985], ["In", "3a", 0, 0, 0.7988], ["P", "3a", 0, 0, 0.0491], ["P", "3a", 0, 0, 0.2492], ["P", "3a", 0, 0, 0.4491], ["P", "3a", 0, 0, 0.8491], ["S", "3a", 0, 0, 0.6475]], "relaxed_in": "r²SCAN+rVV10", "starting_structure": "a calculated one, made by putting other elements into a structure from the Materials Project or the Crystallography Open Database and relaxing it with the learned potential PET-OMat"}, "values": {"largest_r_pm_per_V": 3.46, "largest_n3r_pm_per_V": 90.7, "largest_n3r_over_the_permittivity_along_the_field_pm_per_V": 7.6, "of_the_largest_r": {"light_polarised": "at θ = 69° from z and φ = −30° from x", "field": "at θ = 71° from z and φ = −30° from x", "electrons_part_pm_per_V": 4.02, "ions_part_pm_per_V": -0.56, "clamped_permittivity_along_the_field": 11.9, "vibrations_that_give_most": [{"frequency_cm-1": 305, "part_pm_per_V": -0.62, "kinetic_energy": "79% on P and 20% on In"}, {"frequency_cm-1": 213, "part_pm_per_V": 0.31, "kinetic_energy": "83% on S and 17% on Cd"}, {"frequency_cm-1": 309, "part_pm_per_V": -0.17, "kinetic_energy": "80% on P and 20% on In"}]}, "r_pm_per_V": {"r33": -3.06, "r22": 2.35, "r51": 1.82, "r13": 1.77}, "electrons_parts_pm_per_V": {"r33": -3.94, "r22": 2.87, "r51": 2.0, "r13": 1.95}, "ions_parts_pm_per_V": {"r33": 0.87, "r22": -0.52, "r51": -0.18, "r13": -0.18}, "refractive_indices_for_light_polarised": {"across c": 2.975, "along c": 2.931}}, "ground_state": {"method": "r²SCAN+rVV10", "program": "dft", "energy_above_hull_meV_per_atom": 8, "magnetic_order": "none"}, "notes_on_the_results": {"notes": ["The electrons' response keeps r²SCAN's own gap, which is about 1.0 eV on its k-mesh, though a mesh can miss the band edges. The cell is clamped, as above its acoustic resonances, so the part that a piezoelectric strain adds is left out.", "The product n³r is largest for about the same light and field as r.", "The ratio of n³r to the clamped permittivity along the field is largest for about the same light and field as r.", "The remaining notes are on the crystal's structure and ground state.", "At its size, the gap in r²SCAN+rVV10 is typically 20 to 40% too narrow, by our tests, and can be under half the real one."]}, "run_times": {"this_property": ["r²SCAN DFPT Raman tensors and χ⁽²⁾ with their ground state (10 atoms, 49 k-points, 1,323-point k-mesh for the density and further k-points of its own for the field's response): 5.4 min on 16 vCPUs (AMD EPYC).", "r²SCAN+rVV10 finite-difference Γ-point phonons with their ground state (10 atoms, 121 k-points): 65 s on 16 vCPUs (AMD EPYC).", "r²SCAN DFPT permittivity and Born charges with their ground state (10 atoms, 121 k-points, 400-point k-mesh for the density and further k-points of its own for the field's response): 3.0 min on 16 vCPUs (AMD EPYC).", "Together these used 2.5 vCPU-hours."]}}